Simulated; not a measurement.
{"formula": "MgAl2O4", "space_group": "Fd-3m", "property": "the elastic constants, and the bulk, shear and Young's moduli", "method": {"name": "small strains, starting from the crystal as relaxed in optB86b-vdW", "program": "VASP 6.6.1", "run_in": "optB86b-vdW", "as_run": ["VASP strained the relaxed crystal, in optB86b-vdW."], "in_general": "The cell is strained slightly along each independent direction, its atoms are relaxed, and the elastic constants are read from the stresses, in the ground state's own method and magnetic order. The moduli are Hill's means for a dense polycrystal at 0 K. They say how a perfect crystal gives at first, and nothing of when it yields or breaks. Our DFT code, VASP or ABINIT gives the forces and stresses, and our own scripts fit the constants to them. Outside our DFT code they also relax the atoms, and they correct VASP's stress for its cutoff."}, "notes": ["VASP strained the relaxed crystal, in optB86b-vdW."], "structure": {"origin_choice": 2, "cell": {"a": 8.129}, "sites": [["Mg", "8a", 0.125, 0.125, 0.125], ["Al", "16d", 0.5, 0.5, 0.5], ["O", "32e", 0.2634, 0.2634, 0.2634]], "relaxed_in": "optB86b-vdW", "starting_structure": "a measured one from the Crystallography Open Database"}, "values": {"bulk_modulus_in_GPa": 189, "shear_modulus_in_GPa": 99, "Young's_modulus_in_GPa": 253}, "notes_on_the_results": {"notes": ["Elastic constants in GPa (atoms relaxed under strains of about 1%): C₁₁ = 264, C₁₂ = 151, C₄₄ = 144.", "A polycrystal, by Hill's mean: bulk modulus 189 GPa, shear modulus 99.1 GPa, Young's modulus 253 GPa, Poisson's ratio 0.28."]}, "run_times": {"this_calculation": ["The learned potential PET-OMat, finite-difference Hessian to precondition DFT's relaxation, 3 runs (14 atoms): 8 to 14 s each on 4 vCPUs, summing to 32 s.", "VASP, optB86b-vdW relaxation in a fixed cell for the elastic constants, 3 runs (14 atoms, 5×5×5 k-mesh): from 24 s (1 step) to 2.3 min (3 steps) on 16 vCPUs, summing to 4.9 min.", "Together these used 81 vCPU-minutes."]}}